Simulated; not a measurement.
{"formula": "C12H10Br4Hg2N4", "space_group": "P-1", "property": "Seebeck coefficient against doping and temperature", "of": {"carriers": "holes"}, "method": {"name": "Boltzmann equation at a constant relaxation time, on HSE06's bands with spin–orbit coupling", "program": "The DFT code and BoltzTraP2 26.3.1", "known_error": "In our only tests with gaps over 1 eV in r²SCAN, on three oxides and TiCoSb, whose gaps reach 2.2 eV, it fell short of all 14 measured coefficients, typically by a third. Our tests had bands that were fitted to HSE06's levels at fewer k-points. Our checks add no k-points between the lines that a note describes, so a value can occasionally be off by several times what they show, above all where many bands cross near an edge, as in a supercell."}, "notes": ["Each mass is that of one parabolic band with as many holes and the same conductivity or Seebeck coefficient.", "The values without an axis are for grains of all orientations side by side. In so low a symmetry the axes are the conductivity's principal ones, which are found anew at each doping and temperature.", "While one sign of carrier conducts, the coefficient depends on how the relaxation time changes with energy, and not on its length. The second set of values has scattering in proportion to the density of states, which in doped crystals missed measurements by more, nearly always falling short, and sometimes had the wrong sign.", "Doping only moves the Fermi level in the static crystal's bands, which is crude at 10²¹ per cm³. Phonon drag and polarons are left out, and whether the crystal can be so doped or so heated isn't calculated.", "The remaining notes are on the crystal's structure and ground state.", "The gap in r²SCAN+rVV10 is typically 20 to 30% too narrow, by our tests."], "caution": "Some of these results are doubtful; see the notes after them.", "structure": {"cell": {"a": 4.033, "b": 9.188, "c": 11.744, "alpha": 87.91, "beta": 88.44, "gamma": 87.64}, "sites": [["Hg", "2i", 0.1071, 0.1309, 0.217], ["C", "2i", -0.0017, 0.8317, 0.3554], ["C", "2i", 0.026, 0.6842, 0.3873], ["C", "2i", 0.1976, 0.589, 0.3161], ["C", "2i", 0.3023, 0.7929, 0.1884], ["C", "2i", 0.3391, 0.6445, 0.2153], ["C", "2i", 0.453, 0.8484, 0.0828], ["N", "2i", 0.1302, 0.8843, 0.2581], ["N", "2i", 0.423, 0.9838, 0.0518], ["H", "2i", 0.0894, 0.3515, 0.5327], ["H", "2i", 0.1357, 0.0908, 0.5911], ["H", "2i", 0.2238, 0.4732, 0.337], ["H", "2i", 0.4055, 0.2294, 0.9691], ["H", "2i", 0.4757, 0.5738, 0.1571], ["Br", "2i", 0.0672, 0.6488, 0.904], ["Br", "2i", 0.4505, 0.8206, 0.6199]], "relaxed_in": "r²SCAN+rVV10", "starting_structure": "a measured one from the Crystallography Open Database"}, "values": {"net_doping_per_cm3": [1e+18, 1e+19, 1e+20, 1e+21], "seebeck_coefficient_microvolt_per_K": {"300 K": [678, 480, 285, 108], "600 K": [749, 551, 353, 159], "900 K": [784, 585, 387, 190]}, "seebeck_coefficient_with_scattering_by_density_of_states_microvolt_per_K": {"300 K": [624, 427, 237, 90], "600 K": [720, 521, 325, 139], "900 K": [760, 562, 364, 169]}, "seebeck_coefficient_by_axis_microvolt_per_K": {"best conducting": {"300 K": [666, 468, 276, 119], "600 K": [762, 564, 366, 174], "900 K": [797, 598, 400, 202]}, "second": {"300 K": [694, 496, 298, 98], "600 K": [736, 538, 339, 140], "900 K": [765, 567, 368, 170]}, "third": {"300 K": [679, 481, 284, 91], "600 K": [735, 537, 338, 141], "900 K": [775, 577, 379, 185]}}, "conductivity_over_relaxation_time_1e18_per_ohm_m_s": {"300 K": [0.006, 0.059, 0.58, 4.9], "600 K": [0.0047, 0.047, 0.47, 4.2], "900 K": [0.0039, 0.039, 0.39, 3.6]}, "conductivity_over_relaxation_time_by_axis_1e18_per_ohm_m_s": {"best conducting": {"300 K": [0.0092, 0.092, 0.89, 7.6], "600 K": [0.0073, 0.073, 0.73, 7.0], "900 K": [0.0065, 0.065, 0.65, 6.3]}, "second": {"300 K": [0.0064, 0.064, 0.63, 5.3], "600 K": [0.0051, 0.051, 0.5, 4.3], "900 K": [0.004, 0.039, 0.39, 3.4]}, "third": {"300 K": [0.0023, 0.023, 0.22, 1.8], "600 K": [0.0017, 0.017, 0.17, 1.4], "900 K": [0.0014, 0.014, 0.13, 1.2]}}, "fermi_level_below_the_valence_band_top_eV": {"300 K": [-0.14, -0.08, -0.02, 0.07], "600 K": [-0.34, -0.22, -0.1, 0.04], "900 K": [-0.56, -0.38, -0.2, 0.0]}, "conductivity_mass_in_electron_masses": {"300 K": [4.7, 4.7, 4.9, 5.8], "600 K": [6.0, 6.0, 6.0, 6.7], "900 K": [7.1, 7.2, 7.2, 7.8]}, "seebeck_mass_in_electron_masses": {"300 K": [4.2, 4.2, 4.2, 4.0], "600 K": [3.6, 3.6, 3.6, 3.3], "900 K": [3.2, 3.2, 3.1, 2.9]}, "highest_power_factor_over_relaxation_time_1e10_W_per_m_K2_s": {"300 K": 6.6, "600 K": 11, "900 K": 13}, "doping_at_that_power_factor_per_cm3": {"300 K": 4e+20, "600 K": 8e+20, "900 K": 1e+21}, "seebeck_coefficient_at_that_power_factor_microvolt_per_K": {"300 K": 166, "600 K": 181, "900 K": 190}, "gap_of_these_bands_eV": 2.7}, "ground_state": {"method": "r²SCAN+rVV10", "program": "dft", "energy_above_hull_meV_per_atom": 279, "magnetic_order": "none"}, "notes_on_the_results": {"notes": ["HSE06's levels were calculated at every k-point. A rough fit to them, from r²SCAN's bands, served only to choose the first of those k-points.", "The bands have a gap of 2.70 eV, against a gap of 1.90 eV in r²SCAN with spin–orbit coupling.", "Within 0.3 eV of their top, the valence bands have maxima at the zone-boundary point k = (0, 0.5, 0.5) (one valley), at Γ (one valley, 0.09 eV lower), at the zone-boundary point k = (0, 0.5, 0) (one valley, 0.21 eV lower) and at the zone-boundary point k = (0.5, 0.5, 0.5) (one valley, 0.22 eV lower). Here k is in the reciprocal axes of the conventional cell. Valleys with a barrier of under 15 meV between them count as one. Where two bands cross, the interpolation can make the crossing look like a valley.", "The sums count the calculated bands' states within 1.2 eV of the band edges, with BoltzTraP2's limit on the Fermi function's argument (fd._FD_XMAX) set to 60. For the second set, our script finds the mean squared velocity at each energy in bins of 0.005 meV, on up to eight randomly shifted k-meshes.", "BoltzTraP2 interpolated the bands from 484 k-points that symmetry leaves distinct, and misses further points near the edges by about 1 meV. The crystal's lattice planes lie up to 11.7 Å apart, so each k-point near a band edge was put on a line of 12 across the zone, at right angles to those planes. As a check, the sums were repeated with lines of half as many, and with a Fourier series that is smoother from one line to the next, each time with other random shifts. That changes the given tables of Seebeck coefficients and conductivities by 2% or less, with a coefficient's size taken as at least 86 μV/K and at most 500.", "The highest power factor is sought among the dopings of 10¹⁷ to 10²¹ per cm³ that give the coefficient the carriers' own sign, and leave the Fermi level within 0.5 eV of the gap. At 900 K it is still rising at one of those limits."]}, "run_times": {"this_property": ["r²SCAN single point (32 atoms, 20 k-points): 14 s on 4 vCPUs (AMD EPYC).", "r²SCAN single point (32 atoms, 96 k-points): 20 s on 16 vCPUs (AMD EPYC).", "r²SCAN single point with band energies, 3 runs (32 atoms, 20 k-points): from 8 s (bands at 37 k-points) to 15 s (bands at 107 k-points) on 16 vCPUs (AMD EPYC), summing to 31 s.", "r²SCAN+SOC single point with band energies, 4 runs (32 atoms, 20 k-points): from 10 s (bands at 6 k-points) to 62 s (bands at 75 k-points) on 16 vCPUs (AMD EPYC), summing to 2.2 min.", "Gaussian-process model of a hybrid's correction to the bands, 4 runs: 2 s each on 4 vCPUs (AMD EPYC), summing to 8 s.", "HSE06+SOC single point with band energies, 3 runs (32 atoms, 8 k-points, light settings): from 1.7 min (bands at 12 k-points) to 2.6 min (bands at 18 k-points) on 16 vCPUs (AMD EPYC), summing to 6.1 min.", "HSE06+SOC single point with band energies, 5 runs (32 atoms, 8 k-points, light settings): from 25 min (bands at 90 k-points) to 55 min (bands at 112 k-points) on 16 vCPUs (Intel Xeon), summing to 3.3 h.", "BoltzTraP2, band interpolation and Boltzmann transport, 3 runs (32 atoms, 14 bands): from 11 s (244 irreducible k-points) to 18 s (484 irreducible k-points) on 4 vCPUs (AMD EPYC), summing to 42 s.", "BoltzTraP2, band interpolation and search for valleys (32 atoms, 14 bands, 135 irreducible k-points): 3 s on 4 vCPUs (AMD EPYC).", "Together these used 55 vCPU-hours."]}}